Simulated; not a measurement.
{"formula": "TeO3", "space_group": "R-3c", "property": "point defect", "of": {"defect": "O vacancy"}, "method": {"name": "HSE06 supercell at one k-point, with the atoms held where r²SCAN left them after a search in PBEsol, and corrected for its size", "program": "VASP 6.6.1, with our DFT code for the band gap and the permittivities, and pydefect 0.10.1 for the correction", "known_error": "Seven anion vacancies' levels were 0.5 eV from measured ones on average."}, "notes": ["Charges from +2 to −2 were calculated, in a supercell of 64 atoms whose images lie 9.9 Å apart. There, at one mean-value k-point, away from Γ, VASP relaxed twelve defect structures with PBEsol, and then, with r²SCAN, the best at each charge that the defect held. A relaxation stops, often at its first step in the second functional, once it is predicted to gain under 4 meV more in the first or 8 meV in the second, and that gain is counted. One that runs out of steps may have up to 50 meV left. The size correction (after Kumagai and Oba) uses a static permittivity of 11.6 to 14.7 by axis.", "The remaining notes are on the crystal's structure and ground state.", "The gap in r²SCAN is typically 20 to 30% too narrow, by our tests."], "caution": "Some of these results are doubtful; see the notes after them.", "structure": {"cell": {"a": 4.945, "c": 13.079}, "sites": [["Te", "6b", 0, 0, 0], ["O", "18e", 0.3644, 0, 0.25]], "relaxed_in": "r²SCAN", "starting_structure": "a measured one from the Crystallography Open Database"}, "values": {"host_band_gap_eV": 2.93, "stable_charges": [2, 1, 0, -1, -2], "transition_levels": [{"charges": "+2/+1", "above_valence_band_eV": 1.9, "below_conduction_band_eV": 1.03}, {"charges": "+1/0", "above_valence_band_eV": 2.12, "below_conduction_band_eV": 0.81}, {"charges": "0/-1", "above_valence_band_eV": 2.36, "below_conduction_band_eV": 0.57}, {"charges": "-1/-2", "above_valence_band_eV": 2.77, "below_conduction_band_eV": 0.16}]}, "ground_state": {"method": "r²SCAN", "program": "our DFT code", "energy_above_hull_meV_per_atom": 0, "magnetic_order": "none"}, "notes_on_the_results": {"notes": ["VASP then ran HSE06 on five of the defect's structures and on the perfect cell, with the atoms held. Those are the states that were stable in r²SCAN or might become so, and the hybrid hasn't tested any other charge. The valence-band top is the perfect cell's highest level, moved by r²SCAN's step from its k-point to the true top, and the gap of 2.9 eV is HSE06's by our DFT code. These values leave out spin–orbit coupling, which hardly changes the ground state's gap.", "As the Fermi level rises through the gap, the defect's charge goes from +2 to +1, then 0, then −1, then −2. (+2/+1) lies 1.90 eV above the valence-band top and 1.03 eV below the conduction-band bottom. (+1/0) lies 2.12 eV above the valence-band top and 0.81 eV below the conduction-band bottom. (0/−1) lies 2.36 eV above the valence-band top and 0.57 eV below the conduction-band bottom. (−1/−2) lies 2.77 eV above the valence-band top and 0.16 eV below the conduction-band bottom.", "Counting from the valence-band top, the study from r²SCAN's energies, in the same gap, has (+2/+1) at 1.96 eV; (+1/0) at 2.04 eV; (0/−1) at 2.65 eV.", "At a charge of +2, its 2 nearest Te (at first 1.92 Å away) move about 0.25 Å outwards. At a charge of +1, with one unpaired electron and 80% of the atoms' spin on one Te and four O, its 2 nearest Te (at first 1.92 Å away) move by up to 0.3 Å outwards. At a charge of 0, its 2 nearest Te (at first 1.92 Å away) move about 0.05 Å inwards. At a charge of −1, with one unpaired electron and 74% of the atoms' spin on two Te and six O, its 2 nearest Te (at first 1.92 Å away) move about 0.1 Å inwards. At a charge of −2, its 2 nearest Te (at first 1.92 Å away) move about 0.1 Å inwards.", "That near the conduction-band bottom, and at so high a charge, (−1/−2) may not lie in the gap at all, given the error of the correction for the cell's size.", "The charges +1 and 0 are stable by 0.12 eV at most, which is within this method's error, so they may not all be stable. HSE06 often makes so wide a gap too narrow, by a few tenths of an eV or, in the widest, by over 2 eV, so levels may lie further from one edge or both than is given, and one just inside the true gap may be missed."]}, "run_times": {"this_property": ["Our DFT code, r²SCAN single point (8 atoms, 100 k-points): 5 s on 4 vCPUs (AMD EPYC).", "Our DFT code, HSE06 single point with band energies (8 atoms, 100 k-points, bands at 2 k-points): 22 s on 16 vCPUs (AMD EPYC).", "Our DFT code, r²SCAN single point with band energies (8 atoms, 6×6×6 k-mesh, bands at 4 k-points): 5 s on 4 vCPUs (AMD EPYC).", "Our DFT code, r²SCAN DFPT Γ-point phonons, permittivity and Born charges with their ground state (8 atoms, 196 k-points, 196-point k-mesh for the density and further k-points of its own for the field's response): 22 s on 16 vCPUs (AMD EPYC).", "pydefect, finite-size charge corrections, 17 runs: 2 to 3 s each on 4 vCPUs, summing to 35 s.", "Its runs, timed or not, include those on the perfect crystal, and the semilocal search for the defect's structures."]}}